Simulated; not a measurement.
{"formula": "Dy2Hf2Mo7O28", "space_group": "C2/c", "property": "Bader charges", "method": {"name": "r²SCAN, with Bader's analysis of the density", "program": "our DFT code", "known_error": "In our tests on ten compounds of lanthanides with 4f in the core, our DFT code's charge on the lanthanide was 0.03 to 0.08 e higher than VASP's, and no other element's differed by more."}, "notes": ["Sites are numbered by element in the order of the structure's list, and are given only where an element's atoms differ by 0.05 e or more.", "A Bader charge is not an oxidation state: in a salt it's usually smaller, and in an alloy it also counts how the atoms share the space.", "Our own script averages the atoms' charges, and gives any maximum of the density on a bond between two like atoms of a non-metal or metalloid to those atoms.", "The values leave out spin–orbit coupling.", "The remaining notes are on the crystal's structure and ground state.", "Dy is calculated as trivalent, with its 4f electrons held in the core, so their moment and levels are left out. Its PAW file is pslibrary's, regenerated with an added f projector that was set by agreement with VASP.", "The gap in r²SCAN is usually too narrow, but the 4f levels that are left out, above all Pr's and Tb's, can really lie inside a wide gap, and make the real one narrower still.", "The ground state's values with spin–orbit coupling are our DFT code's without it, plus the changes that VASP finds in r²SCAN, since our DFT code can't add it with our PAW files that hold 4f electrons in the core."], "structure": {"cell": {"a": 20.757, "b": 9.854, "c": 13.82, "beta": 112.87}, "sites": [["Dy", "8f", 0.1369, 0.0106, 0.4348], ["Hf", "8f", 0.1156, 0.4649, 0.6852], ["Mo", "4e", 0, 0.2917, 0.25], ["Mo", "8f", 0.0605, 0.131, 0.6463], ["Mo", "8f", 0.1594, 0.3837, 0.9769], ["Mo", "8f", 0.2435, 0.2614, 0.3286], ["O", "8f", 0.0202, 0.0522, 0.8927], ["O", "8f", 0.0415, 0.3955, 0.184], ["O", "8f", 0.0451, 0.3131, 0.6244], ["O", "8f", 0.0621, 0.1919, 0.3437], ["O", "8f", 0.1065, 0.1011, 0.7803], ["O", "8f", 0.1075, 0.0626, 0.5764], ["O", "8f", 0.1164, 0.4902, 0.0399], ["O", "8f", 0.1276, 0.4268, 0.8403], ["O", "8f", 0.1435, 0.2139, 0.9948], ["O", "8f", 0.1874, 0.1355, 0.335], ["O", "8f", 0.1944, 0.3884, 0.2365], ["O", "8f", 0.1911, 0.3146, 0.7097], ["O", "8f", 0.2178, 0.1635, 0.5487], ["O", "8f", 0.2485, 0.4146, 0.0317]], "relaxed_in": "r²SCAN", "starting_structure": "a measured one from the Crystallography Open Database"}, "values": {"mean_charges_e": {"Dy": 2.35, "Hf": 2.8, "Mo": 2.77, "O": -1.06}, "charges_of_unlike_sites_e": {"O1": -1.0, "O2": -1.12, "O3": -1.14, "O4": -0.99, "O5": -1.04, "O6": -1.05, "O7": -1.12, "O8": -1.12, "O9": -1.01, "O10": -0.98, "O11": -1.13, "O12": -1.14, "O13": -1.0, "O14": -0.99}, "mean_basin_volumes_Å3": {"Dy": 13.1, "Hf": 10.1, "Mo": 11.3, "O": 17.8}}, "ground_state": {"method": "r²SCAN", "program": "our DFT code", "energy_above_hull_meV_per_atom": 0, "magnetic_order_without_4f_moments": "none"}, "notes_on_the_results": {"notes": ["The basins leave out 4% of the cell, where the density is under 0.001 electrons per bohr³."]}, "run_times": {"this_property": ["Our DFT code, r²SCAN single point with Bader charges (78 atoms, 36 k-points): 2.6 min on 16 vCPUs (Intel Xeon)."]}}